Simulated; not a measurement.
{"formula": "BeZnSi2P4", "space_group": "I-4", "property": "relaxed structure and formation energy", "method": {"name": "r²SCAN", "program": "dft", "known_error": "On compounds other than oxides and halides in our tests, it missed measured formation enthalpies by 0.06 eV per atom and volumes by 1.6% on average. Its competing phases and elements may have used any of our builds. Put on one zero, their energies agreed within 0.13 meV per atom in nine of ten, but about one magnetic run in fifty ended in another state."}, "notes": ["A learned potential took the relaxation's first steps, and DFT finished it. No distortion of lower symmetry was looked for, except any that an order of spins or orbitals brings, so the crystal may be unstable against one.", "The hull is built from a list of measured and predicted phases of these elements, in the same method. Most of those were relaxed by a learned potential and then loosely by DFT, which in a few left the potential's cell as it was.", "A label such as Si1 counts that element's sites, in the structure's order.", "The formation energy is relative to hcp Be, hcp Zn, diamond Si and black P (measured enthalpies usually start from red P or else from white P, which lies higher).", "Our list of phases has no other structure of this formula, so none was compared.", "The gap in r²SCAN is typically 20 to 30% too narrow, by our tests."], "values": {"formation_energy_eV_per_atom": -0.418, "energy_above_hull_meV_per_atom": 10, "cohesive_energy_eV_per_atom": 3.94, "band_gap_eV": 1.56, "gap_is_direct": true, "least_direct_gap_eV": 1.56, "density_g_per_cm3": 2.97, "volume_Å3_per_atom": 17.79, "magnetic_order": "none", "dimensions_of_bonding": 3, "is_polar": false, "nearest_neighbours_Å": {"Be–P": 2.2, "Si–P": 2.25, "Zn–P": 2.34}, "neighbours": {"Be": "4 P at 2.20 Å [BeP₄ tetrahedron]", "Zn": "4 P at 2.34 Å [ZnP₄ tetrahedron]", "Si1": "4 P at 2.26 Å [SiP₄ tetrahedron, angles 107 to 114°]", "Si2": "4 P at 2.25 Å [SiP₄ tetrahedron]", "P": "1 Be at 2.20 Å, 2 Si at 2.25 and 2.26 Å and 1 Zn at 2.34 Å"}, "shortest_distances_of_other_pairs_Å": {"Be–Zn": 3.68, "Be–Si": 3.68, "Zn–Si": 3.68, "Si–Si": 3.68}, "lowest_mixture_of_other_formulas": [{"formula": "BeSiP2", "space_group": "I-42d", "share_of_atoms": 0.5, "formation_energy_eV_per_atom": -0.453, "structure_is_from": "the Materials Project"}, {"formula": "ZnSiP2", "space_group": "I-42d", "share_of_atoms": 0.5, "formation_energy_eV_per_atom": -0.404, "structure_is_from": "the Materials Project"}], "energy_above_that_mixture_meV_per_atom": 10}, "structure": {"cell": {"a": 5.242, "c": 10.356}, "sites": [["Be", "2a", 0, 0, 0], ["Zn", "2c", 0, 0.5, 0.25], ["Si", "2b", 0, 0, 0.5], ["Si", "2d", 0, 0.5, 0.75], ["P", "8g", 0.2372, 0.2519, 0.8803]], "relaxed_in": "r²SCAN", "before_relaxation": {"source": "a calculated one from the Open Quantum Materials Database", "space_group": "I-4", "cell": {"a": 5.263, "c": 10.39}, "sites": [["Be", "2a", 0, 0, 0], ["Zn", "2c", 0, 0.5, 0.25], ["Si", "2b", 0, 0, 0.5], ["Si", "2d", 0, 0.5, 0.75], ["P", "8g", 0.2358, 0.2515, 0.8809]]}}, "notes_on_the_results": {"notes": ["Through its 4 P, Be shares corners with 4 Zn and 8 Si. Through its 4 P, Zn shares corners with 4 Be and 8 Si. Through its 4 P, each Si shares corners with 4 Be, 4 Zn and 4 Si (Si–P–Si 109°).", "No moments survive from a start with parallel spins.", "The band gap is direct, at Γ. The conduction bands are as low at a point near k = (0.11, 0, 1), to within 0.01 eV. Here k is in the reciprocal axes of the conventional cell."]}, "run_times": {"relaxation_and_ground_state": ["The learned potential PET-MAD, first guess at the structure, which DFT may not use (8 atoms): 10 s on 4 vCPUs (Intel Xeon).", "r²SCAN single point, 2 runs (8 atoms): 6 s (245 k-points) and 7 s (75 k-points, spin-polarised) on 4 vCPUs (AMD EPYC).", "r²SCAN relaxation (8 atoms, 75 k-points, 5 steps): 8 s on 4 vCPUs (AMD EPYC).", "r²SCAN single point with band energies, 2 runs (8 atoms, 75 k-points): 5 s (bands at 23 k-points) and 9 s (bands at 81 k-points) on 4 vCPUs (AMD EPYC).", "Together these used 3.0 vCPU-minutes."]}}